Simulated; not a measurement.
{"formula": "RbPt(SO4)2", "space_group": "P-1", "property": "band gap", "method": {"name": "HSE06, without phonons or spin–orbit coupling", "program": "dft", "known_error": "In our one test on a magnet of a 4d or 5d metal HSE06's gap was about 2 eV wider than the measured one, and in 44 magnetic insulators of 3d metals it missed by 0.7 eV on average."}, "notes": ["Whether the gap is direct is judged in the zone of the magnetic cell, which is twice as large as the crystal's primitive cell and folds its bands.", "Spin–orbit coupling, which is left out, may change this gap.", "The remaining notes are on the crystal's structure and ground state.", "The magnetic orders were compared without spin–orbit coupling, which is strong on Pt, and can change which is lowest.", "r²SCAN can choose the wrong magnetic order, or give one to a crystal that really has none."], "caution": "Some of these results are doubtful; see the notes after them.", "values": {"band_gap_eV": 1.71, "gap_type": "indirect", "least_direct_gap_eV": 1.81, "band_gap_with_spin_orbit_eV": null, "sizes_of_the_largest_moments_within_atomic_spheres_μB": {"Pt": 0.45}}, "structure": {"cell": {"a": 4.185, "b": 5.059, "c": 8.877, "alpha": 78.02, "beta": 89.15, "gamma": 75.52}, "sites": [["Rb", "1a", 0, 0, 0], ["Pt", "1g", 0, 0.5, 0.5], ["S", "2i", 0.4572, 0.6153, 0.7372], ["O", "2i", 0.2111, 0.7301, 0.5975], ["O", "2i", 0.2428, 0.5903, 0.3142], ["O", "2i", 0.3224, 0.4496, 0.8617], ["O", "2i", 0.4498, 0.1474, 0.2295]], "relaxed_in": "r²SCAN", "starting_structure": "a calculated one from the Alexandria database"}, "ground_state": {"method": "r²SCAN", "program": "dft", "energy_above_hull_meV_per_atom": 7, "band_gap_eV": 0.52, "band_gap_with_spin_orbit_eV": 0.35, "magnetic_order": "antiferromagnetic"}, "notes_on_the_results": {"notes": ["HSE06 can hold up moments and open a false gap in a compound of a 4d or 5d metal that is really a metal, as many ruthenates and molybdates are.", "HSE06 with spin–orbit coupling isn't set up here for magnets. The change that the coupling makes in r²SCAN would leave a gap of 1.54 eV, but what it does to this partly filled shell there needn't hold in HSE06."]}, "run_times": {"this_property": ["HSE06 single point with band energies (24 atoms, 24 k-points, bands at 4 k-points, spin-polarised): 62 s on 16 vCPUs (Intel Xeon)."]}}